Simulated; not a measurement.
{"formula": "GdBO3", "space_group": "C2/c", "property": "electronic permittivity and Born charges", "method": {"name": "HSE06 perturbation theory, with the ions held, on the structure from r²SCAN, in its magnetic order and averaged over that order's domains", "program": "dft", "known_error": "In our tests of HSE06 on 15 magnetic insulators, beside four in which it gave no value or didn't finish, the electronic permittivity was typically 6% from the measured one, and no crystal's mean error was much over 10%, except in two compounds of Eu, whose values were 20 and 51% too high."}, "notes": ["The indices and the reflectance, at normal incidence, hold well below the gap and above the vibrations, and the polarisability is by Clausius and Mossotti's relation. A single permittivity is a mean over directions, and the single index and the reflectance follow from the mean electronic permittivity. The principal indices are listed lowest first, and the birefringence is their spread.", "Tensors have x along a and y in the plane of a and b, and a Born tensor is that of the atom at its site's listed position, with a row for each direction of the field. An element's sites are numbered in the structure's order.", "The structure's stability wasn't tested in HSE06.", "The remaining notes are on the crystal's structure and ground state.", "The gap in r²SCAN is typically 20 to 30% too narrow, by our tests.", "r²SCAN can choose the wrong magnetic order, or give one to a crystal that really has none."], "caution": "The crystal's structure or ground state is in some doubt; see the notes after the results.", "structure": {"cell": {"a": 11.48, "b": 6.638, "c": 9.675, "beta": 112.89}, "sites": [["Gd", "4c", 0.25, 0.25, 0], ["Gd", "8f", 0.0858, 0.2433, 0.4993], ["B", "4e", 0, 0.8208, 0.25], ["B", "8f", 0.1185, 0.4637, 0.247], ["O", "4e", 0, 0.3692, 0.25], ["O", "8f", 0.0475, 0.0691, 0.8898], ["O", "8f", 0.1062, 0.3105, 0.7479], ["O", "8f", 0.1257, 0.409, 0.1058], ["O", "8f", 0.2205, 0.409, 0.3868]], "relaxed_in": "r²SCAN", "starting_structure": "a calculated one from the Materials Project"}, "values": {"electronic_permittivity": 3.32, "refractive_index": 1.82, "principal_refractive_indices": [1.817, 1.818, 1.832], "birefringence": 0.015, "reflectance_below_the_gap": 0.085, "electronic_polarisability_Å3_per_formula_unit": 5.89, "electronic_permittivity_tensor": [[3.3, 0, 0.01], [0, 3.3, 0], [0.01, 0, 3.36]], "born_charges_e": [{"site": "Gd1", "mean": 3.92, "tensor": [[4.19, -0.35, 0.27], [-0.35, 3.76, -0.15], [0.21, -0.11, 3.81]]}, {"site": "Gd2", "mean": 3.87, "tensor": [[3.81, -0.16, -0.09], [-0.16, 4.0, -0.06], [-0.08, -0.05, 3.8]]}, {"site": "B1", "mean": 2.48, "tensor": [[2.21, 0, 0.01], [0, 2.27, 0], [0, 0, 2.96]]}, {"site": "B2", "mean": 2.49, "tensor": [[2.26, -0.03, -0.01], [-0.03, 2.23, 0], [-0.01, 0, 2.98]]}, {"site": "O1", "mean": -2.04, "tensor": [[-2.53, 0, 0.01], [0, -1.33, 0], [0, 0, -2.27]]}, {"site": "O2", "mean": -2.16, "tensor": [[-1.85, 0.01, -0.02], [-0.01, -2.39, 0.59], [-0.02, 0.64, -2.23]]}, {"site": "O3", "mean": -2.06, "tensor": [[-1.65, -0.52, 0], [-0.52, -2.24, 0.01], [0.02, -0.01, -2.28]]}, {"site": "O4", "mean": -2.17, "tensor": [[-2.26, 0.24, 0.5], [0.24, -1.97, -0.29], [0.55, -0.32, -2.27]]}, {"site": "O5", "mean": -2.16, "tensor": [[-2.25, 0.24, -0.52], [0.22, -1.97, 0.3], [-0.56, 0.32, -2.25]]}]}, "measured": ["Measured on GdBO3 (phase not stated): refractive index 1.831 (at 589 nm, greatest principal value).", "Measured on GdBO3 (phase not stated): refractive index 1.822 (at 589 nm, middle principal value)."], "ground_state": {"method": "r²SCAN", "program": "dft", "energy_above_hull_meV_per_atom": 0, "magnetic_order": "antiferromagnetic", "kind_of_order_is_decided_in_this_method": false}, "notes_on_the_results": {"notes": ["The remaining notes are on the crystal's structure and ground state.", "The magnetic order is undecided, since the lowest states are too close to rank with confidence.", "The gap depends on the order: in r²SCAN and on the same k-points, another state, with a net moment of 2.3 μB per formula unit, has a gap that is 0.08 eV narrower."]}, "run_times": {"this_property": ["HSE06 single point (30 atoms, 15 k-points, spin-polarised): 64 s on 16 vCPUs (AMD EPYC).", "HSE06 DFPT permittivity and Born charges with their ground state (30 atoms, 15 k-points, further k-points of its own for the field's response, spin-polarised): 8.4 min on 32 vCPUs (AMD EPYC).", "Together these used 4.8 vCPU-hours."]}}